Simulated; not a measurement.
{"formula": "BiSbS3", "space_group": "Pnma", "property": "point defect", "of": {"defect": "Bi vacancy"}, "method": {"name": "HSE06 supercell at one k-point, with the atoms held where r²SCAN+rVV10 left them after a search in PBEsol, and corrected for its size", "program": "VASP 6.6.1, with our DFT code for the band gap and the permittivities, and pydefect 0.10.1 for the correction"}, "notes": ["Charges from +3 to −3 were calculated, in a supercell of 60 atoms whose images lie 10.6 Å apart. There, at one mean-value k-point, away from Γ, VASP relaxed 47 defect structures with PBEsol, and then, with r²SCAN+rVV10, the best at each charge that the defect held. A relaxation stops, often at its first step in the second functional, once it is predicted to gain under 4 meV more in the first or 8 meV in the second, and that gain is counted. One that runs out of steps may have up to 50 meV left. The size correction (after Kumagai and Oba) uses a static permittivity taken as 18 to 64 by axis. In our DFT code's perturbation theory with r²SCAN a polar vibration is too near zero in frequency to fix the permittivity, and that vibration is taken as real and very soft.", "At a charge of −1 or above, the vacancy's holes can bond the anions around it in many ways. So further starting structures brought those anions together, or moved one towards the empty site. The most promising new structures, if any, were also relaxed in r²SCAN+rVV10, and count where it finds them clearly lower. A still lower one isn't ruled out.", "Only the nearest neighbours are listed, so longer bonds may be left out.", "The remaining notes are on the crystal's structure and ground state.", "Without spin–orbit coupling, the gap in r²SCAN+rVV10 of a compound of Pb, Bi or Po can be far wider than the real one, as it is in PbTe and Bi₂Te₃.", "With spin–orbit coupling a gap in r²SCAN+rVV10 is usually too narrow, so it needn't be nearer the real one than the gap without."], "structure": {"cell": {"a": 10.571, "b": 3.935, "c": 12.783}, "sites": [["Bi", "4c", 0.1668, 0.25, 0.0334], ["Sb", "4c", 0.0325, 0.25, 0.6404], ["S", "4c", 0.1383, 0.25, 0.4653], ["S", "4c", 0.3216, 0.25, 0.2059], ["S", "4c", 0.4641, 0.25, 0.6245]], "relaxed_in": "r²SCAN+rVV10", "starting_structure": "a calculated one from the Alexandria database"}, "values": {"host_band_gap_eV": 1.86, "stable_charges": [3, 1, -3], "further_charges_may_be_stable": true, "transition_levels": [{"charges": "+3/+1", "above_valence_band_eV": 0.45, "below_conduction_band_eV": 1.4}, {"charges": "+1/-3", "above_valence_band_eV": 0.95, "below_conduction_band_eV": 0.91}]}, "ground_state": {"method": "r²SCAN+rVV10", "program": "our DFT code", "energy_above_hull_meV_per_atom": 25, "magnetic_order": "none"}, "notes_on_the_results": {"notes": ["VASP then ran HSE06 on seven of the defect's structures and on the perfect cell, with the atoms held. Those are the states that were stable in r²SCAN or might become so, and the hybrid hasn't tested any other charge. The valence-band top is the perfect cell's highest level, moved by r²SCAN's step from its k-point to the true top, and the gap of 1.9 eV is HSE06's by our DFT code. These values leave out spin–orbit coupling, which narrows the ground state's gap by 0.43 eV.", "As the Fermi level rises through the gap, the defect's charge goes from +3 to +1, then −3. (+3/+1) lies 0.45 eV above the valence-band top and 1.40 eV below the conduction-band bottom. It takes more than one electron at once (negative U), and there the charge +2 lies 0.15 eV higher. (+1/−3) lies 0.95 eV above the valence-band top and 0.91 eV below the conduction-band bottom. It takes more than one electron at once (negative U), and there the charge 0 lies 0.52 eV higher, −1 lies 0.07 eV higher and −2 lies 0.72 eV higher.", "Counting from the valence-band top, the study from r²SCAN+rVV10's energies, in the same gap, has (+3/+1) at 0.38 eV; (+1/−3) at 0.83 eV.", "At a charge of −3, its 6 nearest S (at first 2.67 to 2.98 Å away) move about 0.05 Å outwards. At a charge of +1, one S atom nearby moves 2.5 Å, into the empty site, and then has 2 S at 2.07 Å. At a charge of +3, one S atom nearby moves 2.7 Å, into the empty site, and then has 2 S at 2.03 to 2.16 Å, and 4 atoms have between them formed 3 S–S bonds of 2.02 to 2.16 Å.", "The remaining notes are on the crystal's structure and ground state.", "Another structure of this formula, one from the Materials Project in space group Pnma too but with its atoms arranged differently, lies 23 meV per atom below the crystal."], "on_the_method": {"known_error": "This sort of defect wasn't checked systematically, but donors' levels deeper than 0.1 eV were 0.3 eV from measured ones on average, and anion vacancies' 0.5 eV."}}, "run_times": {"this_property": ["Our DFT code, r²SCAN single point, 2 runs (20 atoms): 12 s (20 k-points) and 29 s (84 k-points) on 4 vCPUs (AMD EPYC).", "Our DFT code, r²SCAN single point with band energies, 3 runs (20 atoms, 20 k-points): from 6 s (bands at 22 k-points) to 11 s (bands at 43 k-points) on 16 vCPUs (AMD EPYC), summing to 25 s.", "Our DFT code, HSE06 single point with band energies (20 atoms, 24 k-points, bands at 5 k-points): 99 s on 32 vCPUs (AMD EPYC).", "Our DFT code, r²SCAN single point with band energies (20 atoms, 48 k-points, bands at 4 k-points): 24 s on 4 vCPUs (Intel Xeon).", "Our DFT code, r²SCAN DFPT Γ-point phonons, permittivity and Born charges with their ground state (20 atoms, 32 k-points, further k-points of its own for the field's response): 3.5 min on 16 vCPUs (Intel Xeon).", "Our DFT code, r²SCAN DFPT Γ-point phonons with their ground state (20 atoms, 126 k-points): 2.6 min on 16 vCPUs (Intel Xeon).", "pydefect, finite-size charge corrections, 67 runs: 2 to 5 s each on 4 vCPUs, summing to 3.1 min.", "Its runs, timed or not, include those on the perfect crystal, and the semilocal search for the defect's structures."]}}